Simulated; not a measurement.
{"formula": "NaScSiO4", "space_group": "Pnma", "property": "refractive index and optical absorption", "method": {"name": "r²SCAN by independent particles, moved to HSE06's gap, without excitons, local fields, phonons or spin–orbit coupling", "program": "dft", "known_error": "In our tests on 54 crystals with direct gaps over 1.2 eV, it missed the refractive index measured below the gap by 3% on average, while Abbe numbers were about a quarter too high, and absorption near the edge was often only half the measured."}, "notes": ["The onsets share the error of HSE06's gap. In our tests on 19 crystals other than halides to which it gave over 6 eV, HSE06 missed the measured gap, mostly an edge of absorption, by 0.65 eV on average, and was usually too narrow.", "The remaining notes are on the crystal's structure and ground state.", "The gap in r²SCAN is typically 20 to 30% too narrow, by our tests."], "values": {"refractive_index_at_long_wavelengths": 1.71, "electronic_permittivity": 2.93, "refractive_index_at_589_nm": 1.73, "refractive_index_at_589_nm_by_polarisation": {"along a": 1.75, "along b": 1.73, "along c": 1.71}, "birefringence_at_long_wavelengths": 0.039, "birefringence_at_589_nm": 0.042, "abbe_number": 52, "onset_of_direct_absorption_at_1_per_μm_eV": 6.56, "onset_above_band_gap_eV": 0.2, "onset_of_direct_absorption_at_10_per_μm_eV": 7.11, "direct_absorption_at_589_nm_per_μm": 0, "efficiency_of_an_ideal_solar_cell_0.5_μm_thick_by_direct_absorption_percent": 0.0}, "structure": {"cell": {"a": 10.638, "b": 6.127, "c": 5.011}, "sites": [["Na", "4a", 0, 0, 0], ["Sc", "4c", 0.2221, 0.25, 0.4946], ["Si", "4c", 0.3969, 0.25, 0.052], ["O", "4c", 0.0422, 0.25, 0.3479], ["O", "4c", 0.3826, 0.25, 0.733], ["O", "8d", 0.1773, 0.5454, 0.7002]], "relaxed_in": "r²SCAN", "starting_structure": "a guess, made by putting other elements into another crystal's structure, and relaxing or resizing it with learned potentials"}, "ground_state": {"method": "r²SCAN", "program": "dft", "energy_above_hull_meV_per_atom": 0, "magnetic_order": "none"}, "notes_on_the_results": {"notes": ["Every transition is moved up by 1.29 eV, which makes the least direct gap 6.46 eV, as in HSE06. The band gap in HSE06 is 6.37 eV, and without phonons nothing is absorbed between the two.", "The transition across r²SCAN's least direct gap, at Γ, is forbidden or nearly so: its Kane energy 2|p|²/m is under 0.01 eV. The first transition at that point whose mean Kane energy is 1 eV or more lies 0.79 eV higher.", "Some polarisation reaches 1 per μm at 6.54 eV, and at 6.92 eV all of them do, a spread of 0.39 eV. By axis, it is first reached at 6.92 eV along a, 6.54 eV along b and 6.81 eV along c.", "Up to 13 eV, the mean ε₂, smoothed by 0.1 eV, has peaks of 3.3 at 7.5 eV, 3.7 at 9.6 eV and 2.4 at 11.9 eV."]}, "run_times": {"this_property": ["HSE06 single point with band energies (28 atoms, 18 k-points, bands at 8 k-points): 30 s on 16 vCPUs (Intel Xeon).", "r²SCAN single point with independent-particle optics (28 atoms, 48 k-points, 24-point k-mesh for the optics, 191 bands, k·p interpolation between the k-points): 2.5 min on 4 vCPUs (Intel Xeon).", "r²SCAN single point with independent-particle optics (28 atoms, 48 k-points, 1 k-point for the optics, 69 empty bands): 38 s on 4 vCPUs (Intel Xeon).", "Together these used 21 vCPU-minutes."]}}